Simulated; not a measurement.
{"formula": "Ti6MoCo5", "space_group": "Immm", "property": "magnetic ground state among collinear orders", "method": {"name": "r²SCAN", "program": "dft", "known_error": "On metals of V to Ni other than oxides and halides in our tests, it told rightly whether a magnet has a net moment or is an antiferromagnet in 82 of 96, made strong magnets' net moments 14% too large on average, and gave moments to 13 of 22 that have no magnetic order. Its competing phases and elements may have used any of our builds. Put on one zero, their energies agreed within 0.13 meV per atom in nine of ten, but about one magnetic run in fifty ended in another state."}, "notes": ["The moments are spins alone, and a site's is that within a sphere whose radius is about 0.4 of its atom's shortest bond.", "A label such as Ti1 counts that element's sites, in the structure's order.", "The polarisation is averaged over about 0.1 eV.", "Moments that are too large can reverse the polarisation's sign, as they do in iron.", "r²SCAN puts the magnetic metals Cr, Fe and Co too low in energy beside many of their compounds, so one that has been made can seem unstable, most of all where that element is among its competing phases.", "In our tests r²SCAN made most magnetic metals' net moments too large, a few by over half. A weak moment can be several times too large, and even a large one may not be real."], "caution": "Some of these results are doubtful; see the notes after them.", "structure": {"cell": {"a": 4.263, "b": 6.022, "c": 12.788}, "sites": [["Ti", "4g", 0, 0.2533, 0], ["Ti", "8l", 0, 0.2486, 0.332], ["Mo", "2b", 0, 0.5, 0.5], ["Co", "2c", 0.5, 0.5, 0], ["Co", "4i", 0, 0, 0.1687], ["Co", "4j", 0.5, 0, 0.3318]], "relaxed_in": "r²SCAN", "starting_structure": "a calculated one from the Alexandria database"}, "values": {"magnetic_order": "ferromagnetic", "kind_of_order_is_decided_in_this_method": true, "net_moment_μB_per_formula_unit": 3.05, "magnetisation_T": 0.22, "site_moments_μB": {"Ti1": -0.28, "Ti2": -0.32, "Mo": 0.06, "Co1": 1.22, "Co2": 1.23, "Co3": 1.35}, "spin_polarisation_at_fermi_level_percent": 60, "list_of_orders": [{"order": "parallel spins", "energy_meV_per_magnetic_atom": 0}, {"order": "spins opposed in 1/4 of the Co2–Co3 pairs at 2.98 Å, none at 3.01 Å and half of the Co1–Co2 pairs at 4.24 Å", "energy_meV_per_magnetic_atom": 40}, {"order": "spins opposed in none of the Co2–Co3 pairs at 2.98 Å, half at 3.01 Å and none of the Co1–Co2 pairs at 4.24 Å", "energy_meV_per_magnetic_atom": 53}, {"order": "spins opposed in all of the Co2–Co3 pairs at 2.98 Å, none at 3.01 Å and all of the Co1–Co2 pairs at 4.24 Å", "energy_meV_per_magnetic_atom": 53}]}, "ground_state": {"method": "r²SCAN", "program": "dft", "energy_above_hull_meV_per_atom": 10}, "notes_on_the_results": {"notes": ["By their coarse meshes of k-points, the list's energies can be several meV off.", "The opposed moments on Ti are too small to count in the order's name, and over 0.5 μB they would make it ferrimagnetic.", "This is the lowest state found from 25 collinear starts. The list's distances and energies, per Co, are from rougher runs with fewer k-points, on the structure relaxed from parallel spins. With the two compared states relaxed and with the full k-points, the best other state of short period (spins opposed in none of the Co2–Co3 pairs at 2.98 Å, half at 3.01 Å and none of Co1–Co2 at 4.24 Å) lies 47 meV per Co higher. An order that turns over less often, as with two layers up and two down, or unevenly, as with one spin in four, lies closer to parallel spins, at +40 meV per Co in the rougher runs, but isn't counted as the best other state. The list leaves out further states, from +57 up."]}}